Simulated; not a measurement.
{"formula": "Sc6Ru2Bi", "space_group": "Immm", "property": "Mössbauer parameters", "of": {"nucleus": "99Ru"}, "method": {"name": "r²SCAN", "program": "dft", "known_error": "In our tests its isomer shifts missed 11 measured ones by 0.06 mm/s on average, of a range of 1.9."}, "notes": ["The parameters are for atoms at rest. Velocities are for the γ ray of 89.4 keV. The coupling is eQVzz, for the excited level's tabulated quadrupole moment Q of +231 mb (Stone, IAEA, INDC(NDS)-0833, 2021). A site's number counts its element's sites in the structure's order.", "The isomer shift is against Ru metal, from the density at the nucleus by a straight line that is fitted to the measured shifts of 11 sites. Four of those are complex ions, which we calculated in salts of our own choice. We haven't compared this nucleus's calculated couplings with measured ones.", "Spin–orbit coupling is left out, which can move the gradients at and beside Bi. In our tests it moved some heavy elements' by next to nothing, and Bi's in Bi₂Se₃ by over half."], "structure": {"cell": {"a": 8.896, "b": 9.05, "c": 9.757}, "sites": [["Sc", "8l", 0, 0.2826, 0.2379], ["Sc", "8m", 0.188, 0, 0.1704], ["Sc", "8n", 0.2887, 0.3155, 0], ["Ru", "4g", 0, 0.1664, 0], ["Ru", "4i", 0, 0, 0.3677], ["Bi", "2b", 0, 0.5, 0.5], ["Bi", "2d", 0.5, 0, 0.5]], "relaxed_in": "r²SCAN", "starting_structure": "a calculated one from the Alexandria database"}, "values": {"sites": {"Ru1": {"isomer_shift_mm_per_s": 0.14, "quadrupole_coupling_mm_per_s": 1.23, "Vzz_1e21_V_per_m2": 15.9, "asymmetry": 0.5, "Vzz_axis": "along c"}, "Ru2": {"isomer_shift_mm_per_s": 0.31, "quadrupole_coupling_mm_per_s": -0.58, "Vzz_1e21_V_per_m2": -7.5, "asymmetry": 0.32, "Vzz_axis": "along b"}}, "mean_isomer_shift_mm_per_s": 0.23}, "ground_state": {"method": "r²SCAN", "program": "dft", "energy_above_hull_meV_per_atom": 79, "magnetic_order": "none"}, "notes_on_the_results": {"notes": ["By Löwdin's projections, Ru1's d orbitals hold 7.63 electrons, and dxy + dx²−y² − (dxz + dyz)/2 − dz² is −0.08, with z along the axis of Vzz; Ru2's d orbitals hold 7.64 electrons, and dxy + dx²−y² − (dxz + dyz)/2 − dz² is +0.04, with z along the axis of Vzz. These counts move charge from anions to cations, so they compare only between sites with like neighbours, and to about 0.03 electron. A positive imbalance makes Vzz more positive, but uneven p orbitals, which aren't counted, often outweigh it."]}, "run_times": {"this_property": ["r²SCAN single point with electric field gradients, 2 runs (18 atoms): 20 s (6×6×6 k-mesh) and 28 s (500 k-points) on 16 vCPUs (Intel Xeon).", "r²SCAN single point (18 atoms, 6×6×6 k-mesh): 44 s on 16 vCPUs (Intel Xeon).", "Together these used 25 vCPU-minutes."]}}